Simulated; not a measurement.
{"formula": "YRuRh2Ga4", "space_group": "R-3m", "property": "Bader charges", "method": {"name": "r²SCAN, with Bader's analysis of the density", "program": "our DFT code", "known_error": "In our tests on over 100 crystals, our DFT code's and VASP's mean charges of an element differed by 0.01 e in the median, and by about 0.3 e at most, in perchlorates, where our DFT code's match a calculation with all the electrons."}, "notes": ["Sites are numbered by element in the order of the structure's list, and are given only where an element's atoms differ by 0.05 e or more.", "A Bader charge is not an oxidation state: in a salt it's usually smaller, and in an alloy it also counts how the atoms share the space.", "Our own script averages the atoms' charges, and gives any maximum of the density on a bond between two like atoms of a non-metal or metalloid to those atoms.", "Electrons between the atoms, as in an electride, count as an atom's unless the density has a maximum there."], "structure": {"cell": {"a": 4.185, "c": 25.702}, "sites": [["Y", "3a", 0, 0, 0], ["Ru", "3b", 0, 0, 0.5], ["Rh", "6c", 0, 0, 0.2385], ["Ga", "6c", 0, 0, 0.1327], ["Ga", "6c", 0, 0, 0.4015]], "relaxed_in": "r²SCAN", "starting_structure": "a calculated one from the Alexandria database"}, "values": {"mean_charges_e": {"Y": 1.7, "Ru": -0.6, "Rh": -0.96, "Ga": 0.2}, "charges_of_unlike_sites_e": {"Ga1": 0.52, "Ga2": -0.12}, "mean_basin_volumes_Å3": {"Y": 16.2, "Ru": 16.1, "Rh": 19.9, "Ga": 14.5}}, "ground_state": {"method": "r²SCAN", "program": "our DFT code", "energy_above_hull_meV_per_atom": 55, "magnetic_order": "none"}, "run_times": {"this_property": ["Our DFT code, r²SCAN single point with Bader charges (8 atoms, 722 k-points): 27 s on 4 vCPUs (AMD EPYC)."]}}